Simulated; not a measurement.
{"formula": "Mn3TiO8", "space_group": "R-3m", "property": "relaxed structure and formation energy", "method": {"name": "r²SCAN+U+rVV10 (U = 1.7 eV on Mn and 1.4 eV on Ti)", "program": "dft", "known_error": "On oxides and halides with a U in our tests, it missed measured formation enthalpies by 0.03 eV per atom and volumes by 2% on average. Its competing phases and elements may have used any of our builds. Put on one zero, their energies agreed within 0.13 meV per atom in nine of ten, but about one magnetic run in fifty ended in another state."}, "notes": ["A learned potential took the relaxation's first steps, and DFT finished it. No distortion of lower symmetry was looked for, except any that an order of spins or orbitals brings, so the crystal may be unstable against one.", "The hull is built from a list of measured and predicted phases of these elements, in the same method. Most of those were relaxed by a learned potential and then loosely by DFT, which in a few left the potential's cell as it was.", "The energies of the metals with a U, and of O₂, F₂ and Cl₂, each have a shift that is fitted to measured formation enthalpies.", "A label such as O1 counts that element's sites, in the structure's order.", "The formation energy is relative to Mn's fitted energy, Ti's fitted energy and O₂'s fitted energy.", "Its gap is called direct or indirect in the zone of the magnetic cell, which is twice as large as the crystal's primitive cell and folds its bands.", "In our tests on oxides, the gap in r²SCAN with a U missed measured ones by 0.5 eV on average, and was about as often too wide as too narrow.", "r²SCAN+U+rVV10 can choose the wrong magnetic order, or give one to a crystal that really has none."], "structure": {"cell": {"a": 5.793, "c": 13.223}, "sites": [["Mn", "9d", 0.5, 0, 0.5], ["Ti", "3b", 0, 0, 0.5], ["O", "6c", 0, 0, 0.2382], ["O", "18h", 0.1626, 0.8374, 0.0952]], "relaxed_in": "r²SCAN+U+rVV10 (U = 1.7 eV on Mn and 1.4 eV on Ti)", "before_relaxation": {"source": "a calculated one from the Alexandria database", "space_group": "R-3m", "cell": {"a": 5.896, "c": 15.072}, "sites": [["Mn", "9d", 0.5, 0, 0.5], ["Ti", "3b", 0, 0, 0.5], ["O", "6c", 0, 0, 0.2303], ["O", "18h", 0.1639, 0.8361, 0.1029]]}}, "values": {"formation_energy_eV_per_atom": -2.092, "energy_above_hull_meV_per_atom": 122, "band_gap_eV": 2.18, "gap_is_direct": false, "least_direct_gap_eV": 2.24, "density_g_per_cm3": 4.42, "volume_Å3_per_atom": 10.68, "magnetic_order": "antiferromagnetic", "kind_of_order_is_decided_in_this_method": true, "net_moment_μB_per_formula_unit": 0.0, "dimensions_of_bonding": 2, "is_polar": false, "nearest_neighbours_Å": {"Mn–O": 1.9, "Ti–O": 1.96}, "neighbours": {"Mn": "6 O (4 at 1.90 and 2 at 1.92 Å) [MnO₆ octahedron, angles 82 to 98°]", "Ti": "6 O at 1.96 Å [TiO₆ octahedron, angles 81 to 99°]", "O1": "3 Mn at 1.92 Å", "O2": "2 Mn at 1.90 Å and 1 Ti at 1.96 Å"}, "shortest_distances_of_other_pairs_Å": {"Mn–Mn": 2.9, "Mn–Ti": 2.9}, "lowest_mixture_of_other_formulas": [{"formula": "MnO2", "space_group": "P4_2/mnm", "share_of_atoms": 0.75, "formation_energy_eV_per_atom": -1.849, "structure_is_from": "the Materials Project"}, {"formula": "TiO2", "space_group": "Pbcn", "share_of_atoms": 0.25, "formation_energy_eV_per_atom": -3.308, "structure_is_from": "the Materials Project"}], "energy_above_that_mixture_meV_per_atom": 122}, "notes_on_the_results": {"notes": ["Through its 6 O, Mn shares edges with 4 Mn and 2 Ti. Through its 6 O, Ti shares edges with 6 Mn.", "The strongest bonds, judged by their lengths, form layers, and the shortest contact between those is O–O at 3.00 Å.", "Another structure of this formula, one from the Materials Project in space group P6_3mc, lies 62 meV per atom below the crystal. That structure has a formation energy of −2.154 eV per atom and 10.3 Å³ per atom, and is listed with 24 atoms in its primitive cell. On its own mesh of k-points, that structure's gap is 2.2 eV in r²SCAN+U+rVV10 (a full calculation may find another magnetic order, and a gap that differs by about 1 eV).", "The TiO₂ in the mixture lies 5 meV per atom below its usual form, which is in space group P4_2/mnm (COD 9001681).", "Occupations of the d shells' natural orbitals, out of 1 for each spin, with U = 1.7 eV on Mn and 1.4 eV on Ti: Mn, majority 0.99 × 3, 0.52, 0.50 and minority 0.32 × 2, 0.13, 0.11, 0.10; Ti, majority 0.31 × 2, 0.16, 0.15 × 2 and minority 0.31 × 2, 0.15 × 2, 0.14."]}, "run_times": {"relaxation_and_ground_state": ["The learned potential PET-OMat, first guess at the structure, which DFT may not use (12 atoms): 8 s on 4 vCPUs (AMD EPYC).", "r²SCAN+U+rVV10 single point, 7 runs: from 4 s (12 atoms, 4×4×4 k-mesh, light settings) to 10 s (12 atoms, 4×4×4 k-mesh, spin-polarised) on 4 vCPUs (AMD EPYC), summing to 51 s.", "r²SCAN+U+rVV10 single point, 9 runs (spin-polarised, light settings): from 7 s (12 atoms, 5×5×5 k-mesh) to 16 s (24 atoms, 64 k-points) on 16 vCPUs, summing to 98 s.", "r²SCAN+U+rVV10 relaxation, 5 runs (spin-polarised): from 7 s (12 atoms, 4×4×4 k-mesh, 2 steps) to 17 s (24 atoms, 200 k-points, 5 steps) on 16 vCPUs (AMD EPYC), summing to 51 s.", "r²SCAN+U+rVV10 single point with band energies, 3 runs (24 atoms, 200 k-points, spin-polarised): from 16 s (bands at 40 k-points) to 17 s (bands at 52 k-points) on 16 vCPUs (AMD EPYC), summing to 49 s.", "Together these used 57 vCPU-minutes."]}}